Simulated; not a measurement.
{"formula": "Sr2Pd2Al", "space_group": "Fdd2", "property": "barrier to an atom's migration", "of": {"atom": "Pd", "mechanism": "interstitial", "path": "the easiest that leads in all three directions"}, "method": {"name": "r²SCAN in a supercell, on paths from nudged elastic bands in the learned potential PET-MAD", "program": "The DFT code, with UPET 0.3.1 and ASE 3.30 for the paths", "known_error": ""}, "notes": ["The barrier is the least energy, above the lowest form of one isolated interstitial, at which the hops that were found join into one network in three directions. The energy to make the interstitial, its binding to other defects, and zero-point motion are left out.", "The supercell has 50 atoms and repeats every 9.4 Å, with the crystal's lattice held. The interstitial is neutral, since the crystal is a metal.", "The potential's own figures, the hops' lengths and the size corrections come from structures that the learned potential PET-MAD relaxed and DFT didn't. The potential was trained on r²SCAN.", "Each energy has its own size correction, for the strain between the defect and its periodic copies, which the potential finds in a cell of 300 atoms.", "The search follows a limited number of forms and hops, and can miss a lower path.", "Fixed settings of the search for hops, unless a run says otherwise: BFGS relaxes the defect's forms to 0.015 eV/Å or for 150 steps, whichever comes first. Each hop is first relaxed halfway along, in up to 5 of the roomiest ways past the atoms in between. Only hops that may bear on a barrier, and a few more, get a band, by one of those ways. Another way gets one only if its middle lies below that band's top, so a lower way can be missed. A band starts with 5 to 9 images between its ends, and has springs of 1 eV/Å² and the improved tangent. FIRE moves it to 0.3 eV/Å or for 25 steps, and then, with its top image climbing and looser limits for the others, to 0.04 eV/Å or for 80 steps. A band that passes a resting place is split there. A top image that hasn't settled is then moved on its own, by BFGS. A hop is given up if its ends relax to other places, if over 0.12 eV/Å is left on its top image, or if an atom jumps over 2.2 Å between images. In a larger cell BFGS relaxes each form and saddle to 0.01 eV/Å or for 110 steps, with a saddle kept from moving along its unstable mode, or along its band if none is found. It counts as lost there if its fastest atom's distance to one of its 4 nearest neighbours changes by over 0.3 Å. Any band still running 120 minutes into the search is stopped, and so is any relaxation at 180 minutes.", "Fixed settings of the denser bands in PET-MAD: up to 12 hops that still have no saddle, and may decide the easiest path or the barrier that was asked for, get such bands from two starts, and keep the lower. Those have 7 to 35 images between their ends, whatever number the run has set, and springs of 5 eV/Å². FIRE moves them whole for up to 250 steps, and only then do their top images climb, by BFGS. They are given up 220 minutes into the search, and in this potential the search's other two limits on time are 180 minutes longer than usual.", "Fixed settings of DFT's correction of a hop: it takes up to 10 quasi-Newton steps, which start from the potential's force constants and move no atom over 0.2 Å. They end once the next is predicted to change the energy by under 0.02 eV, or 0.06 after the last that is allowed, and that change is added. A saddle whose first forces reach 0.15 eV/Å (rms) is also tested by a step off it, if any step is left."], "values": {"barrier_in_all_three_directions_eV": 1.21, "hops_calculated_in_DFT": [{"between": "two like interstitial sites", "atoms_move_by_Å": [3.36, 2.97], "saddle_above_the_lowest_form_eV": 1.21}, {"between": "two like interstitial sites", "atoms_move_by_Å": [3.38, 2.97], "saddle_above_the_lowest_form_eV": 1.21}, {"between": "two like interstitial sites", "atoms_move_by_Å": [3.01, 2.97], "saddle_above_the_lowest_form_eV": 1.25}, {"between": "two like interstitial sites", "length_Å": 3.7, "direction": "along ⟨212⟩", "saddle_above_the_lowest_form_eV": 1.29}, {"between": "two like interstitial sites", "atoms_move_by_Å": [4.38, 3.01], "saddle_above_the_lowest_form_eV": 1.33}], "neighbours_of_the_atom_that_moves_farthest": {"at_the_limiting_saddle": "2 Al at 2.45 to 2.76 Å, 1 Pd at 2.53 Å and 3 Sr at 2.59 to 3.00 Å", "nearest_other_atom_there": "Pd at 3.11 Å", "nearest_Al_there_had_they_not_moved": "2.31 to 2.97 Å", "nearest_Al_when_it_is_on_its_lattice_site": "2 at 2.56 Å"}, "size_correction_in_the_barrier_eV": -0.02, "by_the_learned_potential_alone": {"barrier_in_all_three_directions_eV": 0.99, "energies_along_the_limiting_hop_without_size_correction_eV": [0.0, 0.26, 0.68, 0.93, 1.01, 0.91, 0.66, 0.28, 0.0], "limiting_hop_bows_by_Å": 1.0}}, "structure": {"cell": {"a": 10.397, "b": 15.699, "c": 6.044}, "sites": [["Sr", "16b", 0.082, 0.2008, 0], ["Pd", "16b", 0.0899, 0.1284, 0.4914], ["Al", "8a", 0, 0, 0.2781]], "relaxed_in": "r²SCAN", "starting_structure": "a measured one from the Crystallography Open Database"}, "ground_state": {"method": "r²SCAN", "program": "dft", "energy_above_hull_meV_per_atom": 0, "magnetic_order": "none"}, "notes_on_the_results": {"notes": ["As the potential relaxes it, without DFT, the interstitial is at (0.15, 0.31, 0.20), with 1 Al at 2.46 Å, 4 Sr at 2.70 to 3.00 Å and 2 Pd at 2.84 to 2.90 Å.", "For the interstitial, DFT's energy is that of a structure which the potential relaxed and DFT didn't, since DFT's forces on it were already small. The path also needs 1 other kind of hop, with a lower saddle, which this calculation left to the potential.", "On the potential's interstitial and saddle, r²SCAN found forces of 0.05 eV/Å (rms). Relaxing the saddle in r²SCAN moved atoms by up to 0.10 Å. That took 1 step for the saddle.", "Of 14 candidate hops, the potential has a finished band for each. With no correction for the cell's size, it has the limiting hop's top at 1.01 eV. The lowest hops that this calculation left to the potential are one of 2.65 Å in the ab plane, with its top at 0.38 eV; one in which 2 atoms move together, by 3.38 and 3.01 Å, at 0.91 eV; one in which 2 atoms move together, by 3.36 and 3.01 Å, at 0.92 eV.", "The easiest path, which crosses the crystal in the ac plane, takes 1.20 eV, by a calculation that rests partly on structures which only the potential relaxed.", "In the supercell the potential has 0.92 eV for the saddle that limits its own easiest path, and on the same structures, with no atom moved, a second potential, PET-OMat, has 1.28 eV."]}, "run_times": {"this_property": ["The learned potential PET-MAD, relaxations and nudged elastic bands for an interstitial's hops, then single points of the smaller cell in PET-OMat (51 atoms, at least 14 paths, minima and saddles relaxed again with 301 atoms): 18 min on 16 vCPUs (AMD EPYC).", "The learned potential PET-MAD, finite-difference Hessian to precondition DFT's steps, 6 runs (51 atoms): 39 to 50 s each on 4 vCPUs (AMD EPYC), summing to 4.2 min.", "r²SCAN single point, 11 runs (51 atoms, 48 k-points): 80 s to 1.7 min each on 16 vCPUs (AMD EPYC), summing to 17 min.", "Together these used 9.7 vCPU-hours."]}}